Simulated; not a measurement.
{"formula": "Zn3As2O6", "space_group": "P2_1/c", "property": "electric field gradients and quadrupole couplings", "method": {"name": "r²SCAN", "program": "dft", "known_error": "In our tests on 74 crystals, 83 quadrupole couplings of various elements lay typically 10% from the measured ones, and within 25% four times in five, though small ones can be far off."}, "notes": ["The gradients are for atoms at rest. Vzz is the tensor's principal value of largest size. A coupling is the size of eQVzz/h, for the isotope's tabulated quadrupole moment Q (Stone, IAEA, INDC(NDS)-0833, 2021). A site's number counts its element's sites in the structure's order.", "The remaining notes are on the crystal's structure and ground state.", "The gap in r²SCAN is typically 20 to 30% too narrow, by our tests."], "caution": "Some of these results are doubtful; see the notes after them.", "structure": {"cell": {"a": 8.292, "b": 5.185, "c": 15.912, "beta": 97.62}, "sites": [["Zn", "4e", 0.0116, 0.0388, 0.3107], ["Zn", "4e", 0.1098, 0.1182, 0.0683], ["Zn", "4e", 0.3694, 0.1368, 0.241], ["As", "4e", 0.2407, 0.5301, 0.37], ["As", "4e", 0.3314, 0.6236, 0.1077], ["O", "4e", 0.0852, 0.6797, 0.2983], ["O", "4e", 0.1136, 0.0179, 0.9494], ["O", "4e", 0.1377, 0.0263, 0.6064], ["O", "4e", 0.2213, 0.2163, 0.3241], ["O", "4e", 0.2751, 0.5687, 0.6449], ["O", "4e", 0.4254, 0.4921, 0.2054]], "relaxed_in": "r²SCAN", "starting_structure": "a measured one from the Crystallography Open Database"}, "values": {"sites": {"Zn1": {"Vzz_1e21_V_per_m2": 4.38, "asymmetry": 0.79, "isotope": "67Zn", "quadrupole_coupling_size_MHz": 12.9, "highest_NQR_line_MHz": 3.54}, "Zn2": {"Vzz_1e21_V_per_m2": 4.22, "asymmetry": 0.84, "isotope": "67Zn", "quadrupole_coupling_size_MHz": 12.4, "highest_NQR_line_MHz": 3.38}, "Zn3": {"Vzz_1e21_V_per_m2": 2.31, "asymmetry": 0.64, "isotope": "67Zn", "quadrupole_coupling_size_MHz": 6.81, "highest_NQR_line_MHz": 1.91}, "As1": {"Vzz_1e21_V_per_m2": -27.0, "asymmetry": 0.05, "Vzz_axis": "at 59° to its shortest bond (to O)", "isotope": "75As", "quadrupole_coupling_size_MHz": 203, "highest_NQR_line_MHz": 102}, "As2": {"Vzz_1e21_V_per_m2": -26.2, "asymmetry": 0.05, "Vzz_axis": "at 59° to its shortest bond (to O)", "isotope": "75As", "quadrupole_coupling_size_MHz": 197, "highest_NQR_line_MHz": 98.7}, "O1": {"Vzz_1e21_V_per_m2": 9.18, "asymmetry": 0.9, "isotope": "17O", "quadrupole_coupling_size_MHz": 5.68, "highest_NQR_line_MHz": 1.53}, "O2": {"Vzz_1e21_V_per_m2": 9.26, "asymmetry": 0.78, "isotope": "17O", "quadrupole_coupling_size_MHz": 5.73, "highest_NQR_line_MHz": 1.57}, "O3": {"Vzz_1e21_V_per_m2": -8.87, "asymmetry": 0.96, "isotope": "17O", "quadrupole_coupling_size_MHz": 5.49, "highest_NQR_line_MHz": 1.46}, "O4": {"Vzz_1e21_V_per_m2": -8.58, "asymmetry": 0.91, "isotope": "17O", "quadrupole_coupling_size_MHz": 5.31, "highest_NQR_line_MHz": 1.43}, "O5": {"Vzz_1e21_V_per_m2": -9.44, "asymmetry": 0.93, "isotope": "17O", "quadrupole_coupling_size_MHz": 5.84, "highest_NQR_line_MHz": 1.56}, "O6": {"Vzz_1e21_V_per_m2": -9.25, "asymmetry": 0.86, "isotope": "17O", "quadrupole_coupling_size_MHz": 5.73, "highest_NQR_line_MHz": 1.55}}}, "ground_state": {"method": "r²SCAN", "program": "dft", "energy_above_hull_meV_per_atom": 0, "magnetic_order": "none"}, "notes_on_the_results": {"notes": ["By Löwdin's projections, As1's p orbital along the axis of Vzz holds 1.02 electrons, and the two across it 0.58 each on average; As2's p orbital along the axis of Vzz holds 1.01 electrons, and the two across it 0.58 each on average. These counts move charge from anions to cations, so they compare only between sites with like neighbours, and to about 0.03 electron. In our tests such counts followed large changes of a gradient, but not always those of about 10%.", "Where the asymmetry is near 1, Vzz's sign and axis say little."]}, "run_times": {"this_property": ["r²SCAN single point with electric field gradients (44 atoms, 60 k-points): 29 s on 16 vCPUs (AMD EPYC).", "r²SCAN single point (44 atoms, 60 k-points): 37 s on 16 vCPUs (AMD EPYC).", "Together these used 18 vCPU-minutes."]}}